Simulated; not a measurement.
{"material": "amorphous Si₉₀H₁₀ at 2.313 g/cm³", "nominal_atomic_percent": {"H": 10.0, "Si": 90.0}, "how_its_cells_were_made": "Learned potentials (NEPs) cooled 6 melts of about 107 atoms (starting temperature 1900 to 2300 K) at 4.2 to 290 K/ps, at the stated density. Of several coolings of each, the amorphous one of lowest energy was annealed by the learned potential PET-MAD. The amorphous ones were 6 from NEP89. VASP, in r²SCAN+rVV10 without spin, then relaxed each glass's atoms at 0 K. Springs hindered gas molecules from forming while it was hot. The density is an input. So fast a quench leaves far more dangling bonds than a real film has, and the composition may really crystallise or unmix.", "cell": "Number 2 of 6. One cell's values scatter about the glass's.", "atoms_in_the_cell": {"H": 12, "Si": 99}, "structure": {"method": "A learned potential's quench, last relaxed in r²SCAN+rVV10 by our DFT code.", "cubic_cell_side_angstrom": 12.609, "positions_angstrom": {"H": [[11.17, 10.05, 0.39], [8.63, 5.25, 3.6], [1.71, 11.73, 7.56], [0.15, 8.2, 4.17], [3.94, 11.85, 5.82], [5.44, 8.59, 3.35], [0.15, 12.07, 11.8], [12.36, 12.01, 8.39], [3.13, 1.74, 0.99], [1.58, 3.32, 4.66], [1.39, 10.26, 0.74], [11.4, 4.62, 3.92]], "Si": [[11.7, 2.38, 12.56], [9.07, 7.73, 4.0], [5.36, 8.1, 5.87], [3.65, 11.45, 2.31], [5.1, 7.31, 8.11], [8.67, 10.05, 3.6], [5.27, 0.51, 10.25], [6.43, 6.79, 0.9], [5.67, 0.72, 7.9], [11.62, 10.7, 8.35], [3.08, 8.38, 5.18], [10.78, 3.3, 3.59], [1.3, 5.88, 2.78], [4.64, 10.05, 0.68], [12.15, 8.78, 2.92], [0.32, 5.63, 8.58], [10.59, 1.78, 10.53], [6.51, 11.44, 0.25], [12.42, 9.41, 6.57], [4.58, 11.46, 7.13], [9.7, 12.34, 11.31], [7.39, 12.04, 10.63], [0.25, 6.47, 12.18], [9.64, 12.22, 1.0], [8.87, 2.51, 8.93], [1.51, 9.38, 1.95], [6.01, 6.55, 11.24], [3.59, 9.07, 11.39], [4.52, 2.17, 6.4], [7.08, 3.77, 9.76], [11.99, 6.83, 1.72], [2.64, 2.91, 7.54], [1.98, 8.66, 7.24], [12.46, 6.2, 6.23], [2.23, 1.38, 9.79], [5.34, 0.06, 3.25], [1.82, 6.35, 4.99], [4.95, 8.14, 2.01], [12.48, 9.54, 10.18], [7.09, 4.54, 1.32], [3.38, 3.59, 9.7], [8.56, 1.25, 2.13], [7.99, 0.42, 8.44], [12.21, 1.47, 3.6], [2.62, 0.35, 0.8], [5.62, 5.02, 4.1], [10.79, 10.24, 11.56], [0.37, 2.24, 7.2], [0.5, 11.04, 5.05], [11.07, 10.68, 3.7], [11.7, 4.19, 7.05], [7.35, 9.85, 9.9], [12.0, 7.14, 10.12], [9.7, 6.7, 1.82], [5.07, 4.4, 6.26], [6.4, 0.91, 1.38], [9.7, 6.97, 9.78], [2.11, 10.49, 10.36], [9.48, 11.37, 7.62], [2.64, 10.7, 8.13], [7.65, 4.1, 3.55], [8.39, 8.16, 0.58], [12.39, 0.55, 5.7], [8.18, 5.5, 10.87], [9.41, 3.86, 7.04], [10.31, 12.14, 5.6], [6.24, 5.23, 8.08], [8.26, 10.36, 1.36], [1.73, 2.34, 3.51], [4.01, 1.81, 4.1], [5.53, 2.96, 0.68], [0.0, 1.74, 9.4], [3.14, 12.45, 11.19], [2.81, 6.7, 8.36], [8.62, 0.62, 4.46], [3.75, 5.81, 10.5], [10.0, 2.98, 1.41], [5.26, 2.75, 10.91], [0.69, 4.13, 12.39], [8.93, 2.82, 4.99], [7.03, 6.76, 4.86], [8.02, 9.6, 7.69], [2.55, 7.05, 12.08], [10.78, 7.8, 5.88], [11.63, 12.33, 2.16], [5.48, 8.51, 10.1], [9.04, 8.76, 11.06], [7.01, 11.53, 4.54], [0.33, 0.35, 0.39], [2.89, 5.08, 6.62], [9.13, 4.89, 0.38], [1.06, 3.77, 10.09], [9.22, 7.61, 7.59], [2.76, 7.41, 1.76], [2.04, 3.93, 1.81], [2.41, 10.3, 3.9], [6.26, 10.17, 6.3], [4.28, 3.72, 2.57], [8.06, 5.8, 6.8]]}}, "density": {"method": "It's an input.", "g_per_cm3": 2.31}, "pressure": {"method": "The static pressure at that density, in r²SCAN+rVV10 by our DFT code.", "known_error": "It was within 1.5 GPa of VASP's in 19 films. It depends on the quench, and isn't a prediction of a deposited film's stress.", "gpa": 2.0}, "thermal_conductivity": {"method": "Calculated by the harmonic theory of Allen and Feldman, in r²SCAN+rVV10 without spin, by our plane-wave PAW DFT code. That relaxed the cell's atoms again at its volume, to 0.003 eV/Å, and found its force constants by perturbation theory, at 500 eV and the k-point (¼, ¼, ¼). They were interpolated to 4×4×4 wavevectors. The long-ranged forces of the Born charges are left out in this cell, where the filled and empty levels at that k-point, which may be a defect's, lie within 0.5 eV, and the levels there are smeared by 0.05 eV. A mode's diffusivity sums its couplings to the others by the heat flux, and we gave that sum's delta function a Gaussian's standard deviation of 1.1 meV, which is four spacings of the lower half of the modes. The modes have Bose–Einstein statistics, and the structure is frozen at every temperature. Anharmonicity, the long free paths of sound waves, any electrons' heat and a film's interfaces are left out.", "known_error": "It failed its check, and can read far too low. For 17 films of silicon nitride, silicon and carbon at room temperature, it gave a median 0.7 of the measured value, and 0.4 to 1.0 for eight in ten. It told them apart no better than one constant does. Hydrogenated silicon came out at a third of the measured value, and a bulk diamond-like carbon at under a tenth. Three carbon films read 0.8 to 1.5 at room temperature, and 0.4 to 0.9 at 100 K.", "cautions": ["Some of these results are doubtful; see the notes after them."], "at_300_k_w_per_m_k": 0.753, "along_x_y_and_z_at_300_k_w_per_m_k": [0.822, 0.722, 0.715], "by_temperature_w_per_m_k": {"100 K": 0.467, "150 K": 0.602, "200 K": 0.679, "250 K": 0.724, "300 K": 0.753, "400 K": 0.784, "500 K": 0.8, "600 K": 0.809}, "notes_on_the_results": {"cautions": ["In this cell, some interpolated modes away from Γ are imaginary, and are left out.", "In this cell, halving or doubling the Gaussian changes the value at 300 K by 15%.", "In this cell, halving or doubling the Gaussian changes the value at 100 K by 23%."]}}, "run_times": ["r²SCAN+rVV10 relaxation, perturbation theory and Allen–Feldman sums in our DFT code (111 atoms): 1,990 s on 16 vCPUs (AMD EPYC)."]}